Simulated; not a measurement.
{"formula": "Rb2Ca2USe6", "space_group": "C2/m", "property": "Bader charges", "method": {"name": "r²SCAN+rVV10, with Bader's analysis of the density", "program": "our DFT code", "known_error": "In our tests on over 100 crystals, our DFT code's and VASP's mean charges of an element differed by 0.01 e in the median, and by about 0.3 e at most, in perchlorates, where our DFT code's match a calculation with all the electrons."}, "notes": ["A Bader charge is not an oxidation state: in a salt it's usually smaller, and in an alloy it also counts how the atoms share the space.", "Our own script averages the atoms' charges, and gives any maximum of the density on a bond between two like atoms of a non-metal or metalloid to those atoms.", "The values leave out spin–orbit coupling.", "The remaining notes are on the crystal's structure and ground state.", "With spin–orbit coupling a gap in r²SCAN+rVV10 is usually too narrow, so it needn't be nearer the real one than the gap without."], "caution": "The crystal's structure or ground state is in some doubt; see the notes after the results.", "values": {"mean_charges_e": {"Rb": 0.81, "Ca": 1.49, "U": 2.02, "Se": -1.1}, "mean_basin_volumes_Å3": {"Rb": 29.3, "Ca": 13.9, "U": 18.7, "Se": 39.7}}, "structure": {"cell": {"a": 7.244, "b": 12.42, "c": 8.374, "beta": 107.64}, "sites": [["Rb", "4g", 0, 0.1748, 0], ["Ca", "4h", 0, 0.3336, 0.5], ["U", "2c", 0, 0, 0.5], ["Se", "4i", 0.2383, 0, 0.3067], ["Se", "8j", 0.2226, 0.1533, 0.6948]], "relaxed_in": "r²SCAN+rVV10", "starting_structure": "a calculated one from the Alexandria database"}, "ground_state": {"method": "r²SCAN+rVV10", "program": "our DFT code", "energy_above_hull_meV_per_atom": 68, "magnetic_order": "none"}, "notes_on_the_results": {"notes": ["The basins leave out 4% of the cell, where the density is under 0.001 electrons per bohr³.", "The remaining notes are on the crystal's structure and ground state.", "At its size, the gap in r²SCAN+rVV10 is typically 20 to 40% too narrow, by our tests, and can be under half the real one."]}, "run_times": {"this_property": ["Our DFT code, r²SCAN+rVV10 single point with Bader charges (11 atoms, 108 k-points): 29 s on 16 vCPUs (Intel Xeon)."]}}